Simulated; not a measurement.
{"subject": "Segregation of Mg in place of W to the (114)[1-10] symmetric tilt boundary of WSi2 (C11b)", "series": ["Guests in place of W at the (114)[1-10] symmetric tilt boundary of WSi2 (C11b), in which the guest changes", "Mg in place of W at the grain boundaries of WSi2 (C11b), in which the boundary changes"], "method": "Plane-wave PAW r²SCAN, at a cutoff of 330 eV, with no spin–orbit coupling, zero-point energy or entropy. The periodic cell has 144 sites and one guest for every 0.82 nm² of the boundary, 9.1 Å from its images. Its size is fixed, and its second boundary, whose atoms are held, is 12.0 Å away. The learned potential PET-MAD proposed forms at the boundary from 37 starts. r²SCAN relaxed 5 of those forms, mostly the likeliest to be lowest. The perfect crystal, in a cell of 81 sites, was searched likewise. Throughout, the perfect crystal included, the guest replaces one W atom. It may prefer another sort of site, which isn't compared here. A guest beside a vacancy wasn't tried, and a large one may lie lower there. Relaxations ran to 0.015 eV/Å, looser than the program's default, on 4 k-points with a Gaussian smearing of 0.25 eV. Each energy is a single point on 29 k-points, at a smearing of 0.15 eV, with a search for lower electronic states, extrapolated to no smearing. In those the program solves a few k-points and interpolates to the rest, which isn't its default, and the search's trials take a coarser mesh. The other cells' meshes are about as dense. The other methods are such single points on r²SCAN's lowest structures, scaled to their own volume of WSi2: PBEsol (330 eV, lengths × 0.9988) and RPBE (330 eV, lengths × 1.011). Neighbours are an element's atoms up to 1.25 times as far as its nearest. A segregation energy is a form's energy less that of the guest's lowest form in the perfect crystal, so a negative one means that the boundary binds it. The perfect crystal's lowest form was also relaxed in r²SCAN in a cell of 432 sites. That changes its lowest energy by -0.18 eV in r²SCAN, -0.13 eV in PBEsol and -0.14 eV in RPBE, and the segregation energies count from there. Whether the guest would dissolve or precipitate isn't tested.", "known_errors": "In our tests on 6 cases in conducting compounds, twice the area moved the lowest segregation energy by 0.03 eV on average (3% of the mean size, and at most 0.05 eV), and the change in the work of separation by 0.02 eV on average (2% of the mean size, and at most 0.03 eV). Harder searches on other potentials found a form over 0.05 eV lower, in the bulk or at the boundary, in 1 of 20 random cases, and on the faces in 1 of 20. The wider cells were of NiAl, RuAl and TiN, the searches were in those, ZrN and TaN, and neither had a silicide or an antisite. In MoSi2 and WSi2 a defect's energy can converge slowly with the cell's size. So a weak binding's sign may differ at a lower coverage. ", "lab_check": "Too few measurements could be compared to pass or fail our segregation energies in conducting compounds. Against the only one, a loosely measured free energy in NiAl, r²SCAN bound the guest too strongly, by 438% of the measured size.", "clean_boundary": {"method": "r²SCAN", "crystal": "C11b", "disorientation_deg": 81.48, "energy_J_m2": 2.038, "excess_volume_A": 0.17, "work_of_separation_J_m2": 3.56, "roomiest_hole_radius_A": 2.04, "roomiest_hole_radius_in_the_bulk_A": 1.74, "repeat_in_coincidence_cells": 1, "found_by": "A search of 1,028 trials on interatomic potentials, ranked by the learned PET-MAD, varied the grains' slide, the boundary's number of atoms and its repeat, at the crystal's composition. r²SCAN relaxed the lowest candidates, and this is the lowest of those that ended soundly, or the simplest that ties with it. Another form lies within 3% of its energy."}, "in_the_perfect_crystal": [{"form": "in place of W", "r²SCAN": {"site_without_the_guest": {"neighbours": "10 Si at a mean 2.61 Å and 4 W at a mean 3.21 Å", "Voronoi_volume_A3": 13.4}, "guest_to_neighbours_A": {"Si": [2.64, 2.64, 2.67, 2.67, 2.67, 2.67, 2.67, 2.67, 2.67, 2.67], "W": [3.22, 3.22, 3.22, 3.22]}, "guest_Voronoi_volume_A3": 14.1, "largest_move_of_the_host_A": 0.07, "guest_Bader_charge_e": 1.63}}], "at_the_boundary": [{"form": "in place of W, 0.6 Å from the plane", "such_places_per_nm2": 3.68, "r²SCAN": {"site_without_the_guest": {"neighbours": "10 Si at a mean 2.64 Å and 4 W at a mean 3.33 Å", "Voronoi_volume_A3": 14.2}, "guest_to_neighbours_A": {"Si": [2.57, 2.57, 2.64, 2.68, 2.74, 2.76, 2.76, 2.79, 2.82, 3.02], "W": [2.94, 2.96, 3.56, 3.59]}, "guest_Voronoi_volume_A3": 15.2, "largest_move_of_the_host_A": 0.2, "guest_Bader_charge_e": 1.62, "segregation_energy_eV": -1.41}}, {"form": "in place of W, 1.1 Å from the plane", "such_places_per_nm2": 3.68, "r²SCAN": {"site_without_the_guest": {"neighbours": "8 Si at a mean 2.55 Å and 5 W at a mean 3.31 Å", "Voronoi_volume_A3": 14.1}, "guest_to_neighbours_A": {"Si": [2.53, 2.56, 2.59, 2.69, 2.71, 2.74, 2.76, 2.78], "W": [2.96, 3.13, 3.15, 3.35]}, "guest_Voronoi_volume_A3": 15.7, "largest_move_of_the_host_A": 0.19, "guest_Bader_charge_e": 1.62, "segregation_energy_eV": -1.29}}, {"form": "in place of W, 2.1 Å from the plane (the roomiest site)", "such_places_per_nm2": 3.68, "r²SCAN": {"site_without_the_guest": {"neighbours": "9 Si at a mean 2.61 Å and 5 W at a mean 3.23 Å", "Voronoi_volume_A3": 14.2}, "guest_to_neighbours_A": {"Si": [2.56, 2.66, 2.66, 2.71, 2.72, 2.76, 2.76, 2.77, 2.79], "W": [2.91, 3.09, 3.2, 3.3, 3.4]}, "guest_Voronoi_volume_A3": 15.2, "largest_move_of_the_host_A": 0.28, "guest_Bader_charge_e": 1.63, "segregation_energy_eV": -1.29}}, {"form": "in place of W, 2.5 Å from the plane", "such_places_per_nm2": 3.68, "r²SCAN": {"site_without_the_guest": {"neighbours": "10 Si at a mean 2.64 Å and 4 W at a mean 3.21 Å", "Voronoi_volume_A3": 13.9}, "guest_to_neighbours_A": {"Si": [2.59, 2.62, 2.64, 2.68, 2.71, 2.72, 2.72, 2.78, 2.78, 2.94], "W": [2.97, 3.2, 3.28, 3.3]}, "guest_Voronoi_volume_A3": 14.9, "largest_move_of_the_host_A": 0.18, "guest_Bader_charge_e": 1.63, "segregation_energy_eV": -0.97}}, {"form": "in place of W, 3.6 Å from the plane (the tightest site)", "such_places_per_nm2": 3.68, "r²SCAN": {"site_without_the_guest": {"neighbours": "10 Si at a mean 2.62 Å and 4 W at a mean 3.21 Å", "Voronoi_volume_A3": 13.5}, "guest_to_neighbours_A": {"Si": [2.6, 2.65, 2.65, 2.65, 2.67, 2.68, 2.7, 2.71, 2.71, 2.79], "W": [3.11, 3.2, 3.21, 3.25]}, "guest_Voronoi_volume_A3": 14.3, "largest_move_of_the_host_A": 0.16, "guest_Bader_charge_e": 1.64, "segregation_energy_eV": -0.28}}], "lowest_form": {"segregation_energy_eV": {"r²SCAN": -1.41, "PBEsol": -1.3, "RPBE": -1.24}, "agreement": "The methods agree on the sign. In r²SCAN, PBEsol and RPBE the boundary binds the guest. They span 0.17 eV, or 12% of the largest."}, "cohesion": {"method": "The cell is parted at the weakest cut that was found for the clean boundary (others may be as weak) by 13 Å of vacuum, with a dipole correction, and relaxed. The change in the work of separation is the guest's energy on the faces less that in its lowest form at the boundary (Rice and Wang's measure), so a positive one strengthens it and a negative one embrittles it. This is ideal brittle parting, with no plasticity, and it matters only as far as the guest gathers there. r²SCAN relaxed 3 of the potential's forms on the faces.", "lab_check": "Too few measurements could be compared to pass or fail our changes to cohesion in conducting compounds. r²SCAN had the right sign for 0 of 2 guests that mechanical tests find to strengthen NiAl's boundaries, or for 2 of 2 with the guest left where the cut finds it. No other compound was checked.", "with_the_guest_in_its_lowest_form_on_or_just_under_either_face": {"form": "in place of W, 0.6 Å beneath the outermost plane of a face that ends in Si, though open to the vacuum", "r²SCAN": {"site_without_the_guest": {"neighbours": "7 Si at a mean 2.56 Å and 2 W at a mean 3.09 Å"}, "guest_off_that_site_A": 0.51, "guest_to_neighbours_A": {"Si": [2.59, 2.59, 2.79, 2.83, 2.84, 2.84, 2.94], "W": [3.43, 3.44]}, "largest_move_of_the_host_A": 0.17, "guest_Bader_charge_e": 1.59, "change_in_work_function_eV": -0.06, "segregation_energy_eV": -3.39}, "change_in_work_of_separation_eV_per_guest": {"r²SCAN": -1.98, "PBEsol": -1.96, "RPBE": -1.79}, "at_this_coverage": {"r²SCAN": {"J_m2": -0.39, "percent_of_the_clean_work": -10.9}}, "agreement": "The methods agree on the sign. In r²SCAN, PBEsol and RPBE it lowers the work of separation of the boundary. They span 0.19 eV, or 10% of the largest."}, "with_the_guest_left_where_that_cut_finds_it": "the same form"}, "structure": {"about": "The lowest form at the boundary, relaxed in r²SCAN, in Å, from the guest outwards. The boundary is normal to z.", "cell": [[6.813, -5.988, 0.0], [6.813, 5.988, 0.0], [0.0, 0.0, 24.01]], "atoms": "Mg 0.00 0.00 0.00; Si -0.49 -2.44 0.63; Si 2.08 0.95 1.19; Si -2.31 0.66 -1.09; Si 0.43 -0.98 -2.46; Si -0.37 -0.77 2.60; Si 2.39 0.73 -1.17; Si 0.44 1.72 -2.11; Si -0.97 2.58 -0.41; Si -0.32 1.83 2.11; W -1.79 -1.72 -1.57; W 1.88 -1.58 1.65; Si -2.58 0.92 1.26; W -2.70 -1.62 1.65; W 2.74 -1.73 -1.53; Si 1.46 -3.37 -0.22; Si -1.86 -0.06 -3.51; Si 1.92 0.10 3.61; Si 1.82 3.63 0.59; W -1.92 2.51 -2.98; Si 2.69 -0.06 -3.53; W 4.44 0.18 0.13; Si -2.62 0.08 3.64; W 1.94 2.67 3.09; W 0.47 4.23 -1.56; W -0.33 -3.32 3.11; W 0.40 0.79 -4.48; Si 3.77 2.62 -0.27; W 0.35 -3.48 -3.02; W -0.39 4.36 1.61; W -0.35 0.96 4.58; W -4.70 0.17 0.14; Si 4.07 -2.29 0.63; W 2.65 2.53 -3.02; Si -4.12 -0.94 -2.36; W -2.60 2.68 3.09; Si -4.21 1.70 -2.06; Si 4.21 -0.74 2.60; Si 1.98 -4.15 2.12; Si 4.26 1.82 2.12; Si -1.88 -2.59 -3.99; Si -1.89 -4.29 -2.08; Si 1.93 -2.46 4.08; Si -0.25 -5.04 1.21; Si 0.37 3.38 -3.98; Si 0.39 -1.76 -4.97; Si -0.34 -1.60 5.08; Si -0.32 3.52 4.06; Si 0.04 -5.30 -1.14; Si -2.61 -2.47 4.08; Si 2.65 -2.61 -3.97; Si 4.96 -0.94 -2.36; Si -4.91 -0.75 2.60; Si -1.88 1.65 -5.44; W -4.15 0.79 -4.47; Si 1.94 1.81 5.56; Si 2.67 1.66 -5.45; W 4.20 0.95 4.59; W -1.88 -0.91 -5.97; W 1.94 -0.76 6.05; Si -2.61 1.81 5.57; W 2.66 -0.92 -5.97; W -2.61 -0.77 6.06; Si -4.15 -1.75 -4.96; W 4.93 0.79 -4.47; W -4.88 0.96 4.59; Si -1.89 4.23 -4.95; Si 4.21 -1.60 5.09; Si 0.38 2.50 -6.46; Si 0.38 -0.08 -6.94; Si 0.39 -4.33 -5.44; Si -0.33 -4.18 5.57; Si -0.33 0.08 7.06; Si -0.33 2.65 6.58; Si -4.88 -1.61 5.08; Si -6.41 -0.08 -3.52; Si 6.47 0.09 3.61; Si -1.89 -3.49 -6.46; Si 1.94 -3.33 6.58; Si 2.65 -3.49 -6.45; Si -2.60 -3.34 6.58; W 0.38 5.07 -5.96; W 0.38 -2.64 -7.44; W -0.33 -2.47 7.55; W -0.34 5.22 6.05; Si -4.16 -0.08 -6.93; Si -1.90 0.78 -7.95; Si 4.21 0.08 7.06; Si 1.95 0.92 8.04; W -1.89 3.35 -7.43; Si 2.64 0.78 -7.95; Si -2.59 0.92 8.04; Si 4.92 -0.08 -6.93; W 1.94 3.51 7.55; W 2.66 3.35 -7.44; Si -4.87 0.08 7.06; W -2.60 3.51 7.55; Si -1.89 -1.77 -8.39; Si 1.92 -1.61 8.50; Si 2.65 -1.77 -8.39; Si -2.62 -1.61 8.50; W 0.36 1.63 -8.93; W -0.29 1.80 9.02; Si 0.38 4.21 -8.39; Si 0.38 -0.94 -9.42; Si -0.32 -5.07 8.04; Si 0.37 -5.21 -7.95; Si -0.34 4.38 8.49; Si -0.35 -0.73 9.64; W -4.18 1.63 -8.92; W 4.25 1.80 9.02; W 1.98 -4.19 9.02; W 4.91 1.63 -8.93; Si -4.16 -0.93 -9.42; Si -1.95 2.47 -9.90; Si 1.97 2.62 9.93; Si -0.30 -3.37 9.93; Si 0.32 -3.52 -9.90; Si 2.59 2.47 -9.90; Si 4.19 -0.73 9.64; W -1.85 -0.09 -10.38; Si -2.57 2.62 9.93; W 1.87 0.06 10.46; Si 4.92 -0.94 -9.42; W 2.70 -0.09 -10.38; W -2.67 0.06 10.46; Si -4.89 -0.73 9.64; Si -1.98 -2.62 -10.78; Si 0.29 3.37 -10.78; Si -2.24 -2.36 10.87; Si 2.30 -2.36 10.87; Si 2.56 -2.62 -10.78; Si 0.48 0.66 -11.40; Si 0.03 3.63 10.87; Si -1.40 1.73 11.73; W 0.16 -1.84 -11.90; Si -4.06 0.66 -11.40; W -6.39 -0.09 -10.38; Si 3.14 1.73 11.73; W 6.41 0.06 10.46; Si 5.03 0.66 -11.40; Si 0.87 -4.26 11.73; W -4.38 -1.84 -11.90; W 4.70 -1.84 -11.90"}, "run_times": ["relaxations with the learned potential PET-MAD, which propose the guest's sites, 3 runs (81 to 144 atoms): 46 to 167 s each on 16 vCPUs (AMD EPYC, Intel Xeon).", "r²SCAN relaxation, 16 runs (81 to 144 atoms): 29 to 328 s each on 8 vCPUs (AMD EPYC, Intel Xeon).", "r²SCAN single point, with a search for lower electronic states, in the DFT code, 4 runs (81 atoms): 158 to 264 s each on 8 vCPUs (AMD EPYC).", "PBEsol stresses of the perfect crystal, for its lattice, in the DFT code (3 atoms): 22 s on 16 vCPUs (AMD EPYC).", "PBEsol single point, with a search for lower electronic states, in the DFT code, 4 runs (81 atoms): 87 to 204 s each on 8 vCPUs (AMD EPYC, Intel Xeon).", "RPBE stresses of the perfect crystal, for its lattice, in the DFT code (3 atoms): 25 s on 16 vCPUs (AMD EPYC).", "RPBE single point, with a search for lower electronic states, in the DFT code, 4 runs (81 atoms): 102 to 423 s each on 8 vCPUs (AMD EPYC, Intel Xeon).", "r²SCAN single point, with a search for lower electronic states, in the DFT code, 2 runs (144 atoms): 22 to 30 s each on one H200.", "r²SCAN single point, with a search for lower electronic states, in the DFT code, 6 runs (144 atoms): 283 to 823 s each on 16 vCPUs (AMD EPYC, Intel Xeon, Intel Xeon 6975P-C).", "PBEsol single point, with a search for lower electronic states, in the DFT code (144 atoms): 519 s on 16 vCPUs (Intel Xeon).", "PBEsol single point, with a search for lower electronic states, in the DFT code, 5 runs (144 to 432 atoms): 15 to 32 s each on one H100.", "RPBE single point, with a search for lower electronic states, in the DFT code (144 atoms): 222 s on 16 vCPUs (Intel Xeon 6975P-C).", "RPBE single point, with a search for lower electronic states, in the DFT code, 2 runs (144 atoms): 16 to 23 s each on one H200.", "RPBE single point, with a search for lower electronic states, in the DFT code, 3 runs (144 to 432 atoms): 22 to 31 s each on one H100.", "r²SCAN relaxation (432 atoms): 14 s on one H100.", "r²SCAN single point, with a search for lower electronic states, in the DFT code, 2 runs (432 atoms): 51 to 57 s each on one H100."]}